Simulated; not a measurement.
{"reaction": "[ZrF(OH)₃(H₂O)₂] + HF ⇌ [ZrF₂(OH)₂(H₂O)₂] + H₂O", "what": "Exchange of hydroxide, oxide or water for HF, to give Zr(IV) with 2 × fluoride, at a net charge of 0", "ligand": {"name": "fluoride", "as_a_neutral_molecule": "HF", "SMILES_without_its_movable_protons,_and_with_its_donors_numbered": "[F-:1]"}, "about": "An equilibrium in water at 25 °C and infinite dilution, of the sort that decides what wet etches, cleans and polishes dissolve and keep in solution. A complex here has one central atom, and is given in its lowest form found, with whatever number of bound waters that has. Ions and ligands are crossed to fill series, so many of these species would really precipitate, polymerise or react further, or form too slowly to be seen, and none of that is considered.", "series": ["Exchange of hydroxide, oxide or water for HF, to give M(IV) with 2 × fluoride, at a net charge of 0", "Exchange of hydroxide, oxide or water for L, with a charge of 0, to give Zr(IV) with 2 × L, at a net charge of 0", "Exchange of hydroxide, oxide or water for HF, to give Zr(IV) with n × fluoride, at a net charge of 0", "Exchange of hydroxide, oxide or water for HF, to give Zr(IV) with 2 × fluoride, at a net charge of q"], "method": {"solvent": "There are two models of the water, both inside a continuum. The fuller one gives each solute 12 explicit outer waters, beyond any that are bound to its centre. The other has no outer waters. The continuum has no hydrogen bonds, and hydrates small or highly charged ions too weakly, so without outer waters a reaction that neutralises charge is often too favourable by many powers of ten.", "structures": "The learned potential OrbMol-v2, with a cheap continuum and corrections from DFT, searched the number of bound waters, the donors, the protons' places, the shape and the conformation. The lowest forms were then relaxed in B3LYP-D4 by PySCF, in C-PCM water with SMD's radii, with def2-SVP on H to F, def2-TZVP on heavier atoms (less the main groups' f functions), and diffuse functions on N, chalcogens and halogens. They were ranked by their free energy in ωB97M-V, the main method, less 8 kJ/mol for each bound water, which is our estimate of its gain from outer waters. The lowest was given outer waters, as were any close second and any likely form with one or two more bound waters, which may last only among outer ones. The lowest of those was then taken, by that method and the potential's vibrations, or by DFT's own where those were in doubt. It's used in every method. The model with no outer waters uses the form from which that cluster was begun, which needn't be its own lowest. Except under its clusters, a species is described below as it is with no outer waters.", "outer_waters": "The learned potential searched about 250 arrangements of the outer waters on that form, and B3LYP-D4 relaxed the whole of the likeliest cluster in which the solute keeps its protons and ligands. Its vibrations are from one-sided differences of DFT's forces, less the potential's estimate of their anharmonic error. A solute X has the chemical potential of X(H₂O)₁₂, less that of (H₂O)₁₂ at a twelfth of the liquid's concentration. One minimum so stands for the liquid's many arrangements. Bound waters may come off as it relaxes, which leaves more than 12 outer ones, and those further ones are subtracted at water's own chemical potential. The solute's conformation isn't searched again among the waters, so it may keep an inner hydrogen bond that they would really open. A free ligand, or an ion with only water's ligands, usually has the mean of two or three independent searches. Any CCSD(T) value with outer waters is ωB97M-V's, plus what CCSD(T) changes in the reaction without them, in which each proton is for this counted as H₃O⁺ less H₂O. There is none if a species has another form among the waters.", "free_energies": "All methods share the terms for nuclear motion: a rigid rotor with B3LYP-D4's unscaled harmonic vibrations, from differences of its forces, with Grimme's free-rotor entropy for modes under about 100 cm⁻¹. Small imaginary wavenumbers, which waters' nearly free turns often give, count as real. The terms include the spin's multiplicity and the symmetry number, which for a complex and its clusters is that of its donors on the nearest ideal polyhedron, halved if it's chiral and its ligand isn't. A linear complex has the whole molecule's, if that is larger. Other forms, conformers and orbital degeneracy aren't counted. Solutes are at 1 mol/L, and water is the pure liquid.", "stand_ins": "So it searched again, with a closed-shell element standing in for the centre, for the outer waters of [ZrF(OH)₃(H₂O)₂], and for the outer waters of [ZrF₂(OH)₂(H₂O)₂]. DFT relaxed both results with the real element, and the second was taken if it was clearly lower or a new form.", "energies": "Final energies are single points by PySCF, in the def2-TZVPD basis with density fitting, in SMD's continuum of water at 25 °C, with SMD18's radii for Br and I and at least 2 Å for each metal. Elements past Kr have def2's scalar-relativistic core potentials, and there is no other relativity, no spin–orbit coupling and no counterpoise correction. The second continuum is C-PCM, with 1.2 times the van der Waals radii (1.32 Å for H, and at least 2.4 Å for metals) and no surface tensions. The values in a vacuum are on the same structures. There most ions with two or more negative charges don't bind their last electrons, which only the basis holds in. CCSD(T) is a composite estimate of its basis limit in a vacuum, with ωB97M-V's solvation energy added: Hartree–Fock in quadruple zeta, MP2's correlation extrapolated from triple and quadruple zeta (both by PySCF), and Psi4's DLPNO-CCSD(T) less its local MP2 in triple zeta, with its normal cut-offs, but for a tight one on pairs and looser ones on triples. The bases are jun-cc-pV(n+d)Z for H, B to F and Al to Cl, cc-pwCVnZ for the d block, and aug-cc-pwCVnZ less its highest diffuse shell for the heavier p block, with core potentials from Cu on. The d block's outer cores and the heavier p block's d shells are correlated, and other cores are frozen. On 14 small reactions of ours, the local approximation was 0.014 eV (0.6% of their mean size) from canonical CCSD(T) on average, and at most 0.04 eV (3%), and bound every complex a little too weakly. ", "water": "With outer waters, a water molecule's chemical potential is the step from (H₂O)₁₂ to (H₂O)₁₃, by the means of about 16 searches of each. Without them, it's that of one molecule in the continuum, at 55.34 mol/L.", "properties": "Charges, spins and Wiberg's bond orders are of ωB97M-V's orbitals in SMD, in intrinsic atomic orbitals that are built on the free atoms' Hartree–Fock orbitals. The frontier levels are that calculation's too, where the lowest empty one is often a diffuse state, and the dipole is about the centre of mass.", "tests": "Of 464 species that were searched again with twice the starts, 13 came out over 14 kJ/mol lower with outer waters, which is 2.5 powers of ten in a constant, and 13 as much higher. The largest fall was 25 kJ/mol. Of 925 searches of outer waters on ions that had several, 1 ended over 25 kJ/mol above their middle one, or the lower of two. Such a stray is left out, but wouldn't be noticed in a complex with a ligand, which nearly always has only one. In 189 reactions with no outer waters, ωB97M-V/def2-QZVPPD was 2.9 kJ/mol from the main method on average (4.2% of their free energies' mean size). In 189 reactions with no outer waters, ωB97M-V by Psi4 was 0.9 kJ/mol from the main method on average (1.3% of their free energies' mean size).", "runs": "The runs below include those on rival forms, whose warnings needn't apply to the forms that are used."}, "results": [{"model": "with 12 outer waters", "equation": "[ZrF(OH)₃(H₂O)₂] + HF ⇌ [ZrF₂(OH)₂(H₂O)₂] + H₂O", "known_error": "We found too few measured constants of this sort to check it. As a rough guide, this is the check of our binding constants. Against 553 binding constants that were measured, or follow from measured constants, ωB97M-V's values with 12 outer waters were 2.5 powers of ten off on average (50% of their mean size), with a mean error of +1.8.", "scatter": "Independent searches of one solute's outer waters scatter by about 6 kJ/mol, which here is a standard deviation of about 1.5 in the value.", "log₁₀ K of exchange": {"ωB97M-V": 9.2, "PBE0-D3(BJ)": 8.6, "r²SCAN-D4": 7.5, "CCSD(T)": 8.9}, "agreement": "The 4 methods agree in sign, and span 1.7, or 18% of ωB97M-V's value. They share the structures and the model of the water, whose errors aren't in that spread."}, {"model": "with no outer waters", "equation": "[ZrF(OH)₃(H₂O)₂] + HF ⇌ [ZrF₂(OH)₂(H₂O)₂] + H₂O", "known_error": "We found too few measured constants of this sort to check it. As a rough guide, this is the check of our binding constants. Against 553 binding constants that were measured, or follow from measured constants, ωB97M-V's values with no outer waters were 9.3 powers of ten off on average (185% of their mean size), with a mean error of +9.3.", "log₁₀ K of exchange": {"ωB97M-V": 11.4, "PBE0-D3(BJ)": 11.1, "r²SCAN-D4": 11.5, "LC-ωPBE-D3(BJ)": 11.9, "CCSD(T)": 11.1}, "agreement": "The 5 methods agree in sign, and span 0.8, or 7% of ωB97M-V's value. They share the structures and the model of the water, whose errors aren't in that spread.", "in_another_continuum": {"ωB97M-V in C-PCM": 11.5}}], "free_energy's_parts_kJ_per_mol": {"ωB97M-V energy in a vacuum": -111.8, "ωB97M-V SMD solvation": 37.1, "B3LYP-D4 nuclear motion, with spin and symmetry": 9.5, "total with no outer waters": -65.2, "ωB97M-V change to the model with outer waters": 12.8, "total with 12 outer waters": -52.4}, "species": [{"species": "[ZrF(OH)₃(H₂O)₂]", "spin": "singlet", "coordination_number": 6, "shape": "distorted octahedral", "opposite_each_other": ["F and H₂O", "H₂O and OH", "OH and OH"], "bonds_to_the_centre": [{"donor": "F", "B3LYP-D4_lengths_Å": [1.998], "ωB97M-V_bond_orders": [0.66]}, {"donor": "OH", "B3LYP-D4_lengths_Å": [2.009, 2.02, 2.02], "ωB97M-V_bond_orders": [0.84, 0.8, 0.8]}, {"donor": "H₂O", "B3LYP-D4_lengths_Å": [2.335, 2.373], "ωB97M-V_bond_orders": [0.29, 0.26]}], "ωB97M-V_charges_e": {"Zr": 1.74, "F": -0.59, "H₂O, on average": 0.16, "OH, on average": -0.49}, "most_positive_proton": {"on": "O", "ωB97M-V_charge_e": 0.436, "B3LYP-D4_bond_length_Å": 0.971}, "ωB97M-V_levels_eV": {"highest filled": -10.844, "lowest empty": 0.544}, "ωB97M-V_dipole_D": 15.3, "ωB97M-V_SMD_solvation_energy_kJ_per_mol": -198.6, "CCSD_T1_diagnostic": 0.0163, "B3LYP-D4_zero_point_energy_kJ_per_mol": 224.6, "symmetry_number": 1, "searched": {"relaxations by the learned potential": 264, "constitutions ranked by DFT": 16, "forms that DFT began to relax": 7}, "other_forms": [{"form": "[ZrF(OH)₃(H₂O)₃]", "spin": "singlet", "shape": "pentagonal bipyramidal", "donors": {"F": 1, "OH": 3, "H₂O": 3}, "free_energy_above_it_with_no_outer_waters_kJ_per_mol": {"ωB97M-V": 28.7, "PBE0-D3(BJ)": 35.3, "r²SCAN-D4": 27.2, "LC-ωPBE-D3(BJ)": 35.6}}, {"form": "[ZrF(OH)₃(H₂O)]", "spin": "singlet", "shape": "trigonal bipyramidal", "donors": {"F": 1, "OH": 3, "H₂O": 1}, "free_energy_above_it_with_no_outer_waters_kJ_per_mol": {"ωB97M-V": 15.9, "PBE0-D3(BJ)": 8.9, "r²SCAN-D4": 16.3, "LC-ωPBE-D3(BJ)": 11.5}}], "forms_compared_with_outer_waters": {"about": "Each is from its own search, and as DFT left it. Their free energies are by ωB97M-V and the learned potential's vibrations, and are unsure by about 10 kJ/mol. ", "forms": [{"form": "[ZrF(OH)₃(H₂O)₂]", "spin": "singlet", "shape": "octahedral", "donors": {"F": 1, "H₂O": 2, "OH": 3}, "free_energy_kJ_per_mol": 0}, {"form": "[ZrF(OH)₃(H₂O)₃]", "spin": "singlet", "shape": "capped trigonal prismatic", "donors": {"F": 1, "H₂O": 3, "OH": 3}, "free_energy_kJ_per_mol": 3}]}, "its_clusters_with_outer_waters": [{"hydrogen_bonds_given_to_the_outer_waters": 6, "hydrogen_bonds_taken_from_them": 6, "ωB97M-V_charge_on_them_e": 0.02, "B3LYP-D4_bonds_to_the_centre_Å": {"F": [2.027], "OH": [1.993, 2.05, 2.053], "H₂O": [2.296, 2.342]}, "ωB97M-V_chemical_potential_less_that_with_no_outer_waters_kJ_per_mol": -1.3}]}, {"species": "HF", "spin": "singlet", "most_positive_proton": {"on": "F", "ωB97M-V_charge_e": 0.511, "B3LYP-D4_bond_length_Å": 0.936}, "ωB97M-V_most_negative_donor's_charge_e": -0.51, "ωB97M-V_levels_eV": {"highest filled": -14.327, "lowest empty": 2.126}, "ωB97M-V_dipole_D": 2.17, "ωB97M-V_SMD_solvation_energy_kJ_per_mol": -17.9, "CCSD_T1_diagnostic": 0.01, "B3LYP-D4_zero_point_energy_kJ_per_mol": 23.4, "symmetry_number": 1, "searched": {"relaxations by the learned potential": 88, "constitutions ranked by DFT": 1, "forms that DFT began to relax": 1}, "its_clusters_with_outer_waters": [{"hydrogen_bonds_given_to_the_outer_waters": 1, "hydrogen_bonds_taken_from_them": 2, "ωB97M-V_charge_on_them_e": 0.17, "ωB97M-V_chemical_potential_less_that_with_no_outer_waters_kJ_per_mol": -12.1}, {"hydrogen_bonds_given_to_the_outer_waters": 1, "hydrogen_bonds_taken_from_them": 1, "ωB97M-V_charge_on_them_e": 0.16, "ωB97M-V_chemical_potential_less_that_with_no_outer_waters_kJ_per_mol": -9.1}, {"hydrogen_bonds_given_to_the_outer_waters": 1, "hydrogen_bonds_taken_from_them": 2, "ωB97M-V_charge_on_them_e": 0.17, "ωB97M-V_chemical_potential_less_that_with_no_outer_waters_kJ_per_mol": -8.6}]}, {"species": "[ZrF₂(OH)₂(H₂O)₂]", "spin": "singlet", "coordination_number": 6, "shape": "distorted octahedral", "opposite_each_other": ["F and F", "H₂O and OH", "H₂O and OH"], "bonds_to_the_centre": [{"donor": "F", "B3LYP-D4_lengths_Å": [2.008, 2.009], "ωB97M-V_bond_orders": [0.62, 0.62]}, {"donor": "OH", "B3LYP-D4_lengths_Å": [1.983, 1.985], "ωB97M-V_bond_orders": [0.9, 0.9]}, {"donor": "H₂O", "B3LYP-D4_lengths_Å": [2.347, 2.349], "ωB97M-V_bond_orders": [0.28, 0.28]}], "ωB97M-V_charges_e": {"Zr": 1.79, "F, on average": -0.61, "H₂O, on average": 0.17, "OH, on average": -0.45}, "most_positive_proton": {"on": "O", "ωB97M-V_charge_e": 0.438, "B3LYP-D4_bond_length_Å": 0.971}, "ωB97M-V_levels_eV": {"highest filled": -11.229, "lowest empty": 0.549}, "ωB97M-V_dipole_D": 11.41, "ωB97M-V_SMD_solvation_energy_kJ_per_mol": -148.6, "CCSD_T1_diagnostic": 0.016, "B3LYP-D4_zero_point_energy_kJ_per_mol": 195.4, "symmetry_number": 2, "searched": {"relaxations by the learned potential": 264, "constitutions ranked by DFT": 19, "forms that DFT began to relax": 7}, "other_forms": [{"form": "[ZrF₂(OH)₂(H₂O)₃]", "spin": "singlet", "shape": "pentagonal bipyramidal", "donors": {"F": 2, "H₂O": 3, "OH": 2}, "free_energy_above_it_with_no_outer_waters_kJ_per_mol": {"ωB97M-V": 24.1, "PBE0-D3(BJ)": 29.4, "r²SCAN-D4": 21.1, "LC-ωPBE-D3(BJ)": 31.0}}], "B3LYP-D4_harmonic_wavenumbers_cm⁻¹": "72 83 88 105 115 130 134 142 158 165 174 182 192 197 268 283 295 305 330 498 500 513 534 578 616 1569 1576 3754 3756 3830 3832 3841 3846", "B3LYP-D4_atoms_Å": "Zr 0.000 0.000 0.000; F -0.053 -0.514 -1.941; F -0.069 1.397 1.441; O -1.751 1.357 -0.779; O 1.650 -0.956 0.544; O -1.337 -1.275 0.725; O 1.302 1.700 -0.962; H -2.303 -1.283 0.752; H 2.598 -0.794 0.441; H 1.281 1.828 -1.924; H -1.863 1.482 -1.736; H 1.299 2.588 -0.570; H -1.895 2.229 -0.376", "forms_compared_with_outer_waters": {"about": "Each is from its own search, and as DFT left it. Their free energies are by ωB97M-V and the learned potential's vibrations, and are unsure by about 10 kJ/mol. ", "forms": [{"form": "[ZrF₂(OH)₂(H₂O)₂]", "spin": "singlet", "shape": "octahedral", "donors": {"F": 2, "H₂O": 2, "OH": 2}, "free_energy_kJ_per_mol": 0}, {"form": "[ZrF₂(OH)₂(H₂O)₃]", "spin": "singlet", "shape": "capped trigonal prismatic", "donors": {"F": 2, "H₂O": 3, "OH": 2}, "free_energy_kJ_per_mol": 1}]}, "its_clusters_with_outer_waters": [{"hydrogen_bonds_given_to_the_outer_waters": 6, "hydrogen_bonds_taken_from_them": 3, "ωB97M-V_charge_on_them_e": 0.24, "B3LYP-D4_bonds_to_the_centre_Å": {"F": [2.0, 2.032], "OH": [2.016, 2.017], "H₂O": [2.281, 2.295]}, "ωB97M-V_chemical_potential_less_that_with_no_outer_waters_kJ_per_mol": -7.4}], "the_first_cluster's_B3LYP-D4_atoms_Å": "Zr 0.000 0.000 0.000; F -0.593 -1.071 -1.582; F 0.535 1.492 1.272; O -1.695 1.423 -0.609; O 1.695 -1.053 0.293; O -1.223 -0.838 1.366; O 1.119 1.322 -1.485; H -1.949 -0.323 1.791; H 2.441 -0.619 0.765; H 0.873 1.272 -2.446; H -1.936 1.382 -1.576; H 1.249 2.278 -1.254; H -1.565 2.386 -0.406; O 2.757 -2.055 -1.989; H 3.647 -1.674 -2.040; H 2.368 -1.682 -1.151; O 1.499 3.848 -0.623; H 2.183 3.657 0.075; H 1.908 4.482 -1.230; O 3.316 3.197 1.279; H 3.438 2.225 1.412; H 4.206 3.544 1.117; O 2.155 0.098 4.003; H 2.661 -0.243 4.755; H 1.451 -0.582 3.834; O -3.109 0.806 2.601; H -2.551 1.624 2.586; H -3.843 0.993 1.997; O 0.232 -1.755 3.458; H -0.327 -1.435 2.697; H -0.389 -1.881 4.191; O -2.230 1.243 -3.234; H -1.326 1.168 -3.625; H -2.611 2.045 -3.621; O 1.353 -1.520 -4.270; H 1.976 -1.660 -4.999; H 1.873 -1.704 -3.445; O 3.562 0.469 1.727; H 4.471 0.156 1.843; H 3.114 0.319 2.603; O 0.384 0.975 -4.048; H 0.766 1.545 -4.732; H 0.748 0.060 -4.211; O -1.186 4.024 -0.029; H -0.220 4.082 -0.229; H -1.612 4.714 -0.559; O -1.343 2.920 2.567; H -0.587 2.374 2.257; H -1.500 3.492 1.789"}], "run_times": ["a search by a learned potential (OrbMol-v2, with a cheap continuum), with single points by B3LYP-D4 in C-PCM water in PySCF, 4 runs (2 to 20 atoms): 18 to 177 s each on 8 vCPUs (AMD EPYC, Intel Xeon).", "relaxation of the likeliest forms by B3LYP-D4 in C-PCM water, in PySCF, 4 runs (13 to 20 atoms): 37 to 386 s each on 8 vCPUs (AMD EPYC, Intel Xeon).", "a search by a learned potential (OrbMol-v2, with a cheap continuum), with single points and forces by B3LYP-D4 in C-PCM water in PySCF, 2 runs (19 to 20 atoms): 259 to 266 s each on 8 vCPUs (AMD EPYC).", "relaxation of the likeliest forms by B3LYP-D4 in C-PCM water, in PySCF, 2 runs (2 to 3 atoms): 16 to 17 s each on 4 vCPUs (AMD EPYC).", "vibrations by B3LYP-D4 in C-PCM water, in PySCF, 3 runs (2 to 11 atoms): 5 to 212 s each on 4 vCPUs (AMD EPYC).", "def2-TZVPD single points in PySCF, in four functionals in SMD water, and in ωB97M-V also in C-PCM and a vacuum, 11 runs (2 to 17 atoms): 9 to 477 s each on 4 vCPUs (AMD EPYC).", "vibrations by B3LYP-D4 in C-PCM water, in PySCF, 4 runs (13 to 17 atoms): 125 to 278 s each on 16 vCPUs (AMD EPYC, Intel Xeon).", "a search for forms with more bound waters by a learned potential (OrbMol-v2, with a cheap continuum), with single points by B3LYP-D4 in C-PCM water in PySCF, 2 runs (19 to 20 atoms): 73 to 90 s each on 8 vCPUs (AMD EPYC, Intel Xeon).", "a search of outer waters by a learned potential (OrbMol-v2, with a cheap continuum), 7 runs (38 to 56 atoms): 374 to 1,176 s each on 32 vCPUs (AMD EPYC, Intel Xeon).", "relaxation with outer waters by B3LYP-D4 in C-PCM water, in PySCF, 11 runs (38 to 56 atoms): 313 to 1,851 s each on 16 vCPUs (AMD EPYC, Intel Xeon).", "a search of outer waters by a learned potential (OrbMol-v2, with a cheap continuum), with a closed-shell stand-in for the centre, 4 runs (49 to 56 atoms): 602 to 1,553 s each on 32 vCPUs (AMD EPYC, Intel Xeon).", "def2-TZVPD single points in PySCF, in three functionals in SMD water, 3 runs (49 to 52 atoms): 946 to 1,103 s each on 16 vCPUs (AMD EPYC, Intel Xeon).", "def2-TZVPD single points in PySCF, in three functionals in SMD water (56 atoms): 814 s on 32 vCPUs (AMD EPYC).", "vibrations with outer waters by B3LYP-D4 in C-PCM water, in PySCF, 7 runs (38 to 50 atoms): 856 to 1,721 s each on 32 vCPUs (AMD EPYC, Intel Xeon).", "def2-TZVPD single points in PySCF, in three functionals in SMD water, 3 runs (38 atoms): 551 to 857 s each on 8 vCPUs (AMD EPYC, Intel Xeon)."]}